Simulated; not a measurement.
{"formula": "Sc4AgGaAl2", "space_group": "R-3m", "property": "optical response and colour of a metal", "method": {"name": "r²SCAN", "program": "dft", "known_error": "In our tests on 21 metals, its reflectance near 633 nm missed the measured one by 4 percentage points in the median, but by 19 to 28 in copper, TiN and AuAl₂, and in an earlier test by 38 in VN."}, "notes": ["The spectrum is that of independent particles, without local fields or spin–orbit coupling. The free electrons' damping isn't calculated, but taken as 0.1 eV. The transitions between bands are smeared by 0.1 eV, and their lifetimes, which would smooth peaks and dips, are left out.", "A reflectance is a flat surface's at normal incidence, and the colour is that of its mirror reflection in daylight. They and ε are means over polarisations. The film is free-standing and has that mean ε, and the sunlight is AM1.5G. The sphere is far smaller than the wavelength, and a value for a range is a mean over photon energy.", "The lowest plasmon is taken as the first energy at which ε₁ rises through zero with an ε₂ under 2, or under 5 if that zero is sharp. The strongest peak of energy loss can lie far higher. Over 8 eV ε₁ often grazes zero, so the plasmon can be many eV wide, and another zero could have counted. Its energy hasn't been tested against measurement."], "values": {"unscreened_plasma_energy_of_free_electrons_eV": 3.21, "polarisation_of_plasmon_and_onset": "none, as they are those of the mean ε", "lowest_plasmon_eV": 13.54, "interband_onset_eV": null, "reflectance_percent": {"450 nm": 50, "550 nm": 52, "633 nm": 54, "650 nm": 54}, "permittivity_at_633_nm": {"ε1": 0.91, "ε2": 22}, "interband_ε2": {"0.5 eV": 14, "0.75 eV": 13, "1 eV": 20, "1.25 eV": 24, "1.5 eV": 29, "2 eV": 21, "3 eV": 14, "5 eV": 7.3}, "colour_CIELAB": {"L*": 78, "a*": 1, "b*": 3, "C*": 3}, "sunlight_absorbed_by_an_opaque_piece_percent": 47, "daylight_through_a_10_nm_film_percent": 24, "width_of_hyperbolic_range_eV": 0.0, "absorption_of_a_small_sphere_in_water_um2_per_um3": {"400 to 700 nm": 16, "700 to 1350 nm": 4.5}, "mean_interband_ε2_from_800_to_2500_nm": 20}, "structure": {"cell": {"a": 4.789, "c": 23.502}, "sites": [["Sc", "6c", 0, 0, 0.1263], ["Sc", "6c", 0, 0, 0.3766], ["Ag", "3a", 0, 0, 0], ["Ga", "3b", 0, 0, 0.5], ["Al", "6c", 0, 0, 0.2527]], "relaxed_in": "r²SCAN", "starting_structure": "a calculated one from the Alexandria database"}, "ground_state": {"method": "r²SCAN", "program": "dft", "energy_above_hull_meV_per_atom": 45, "magnetic_order": "none"}, "notes_on_the_results": {"notes": ["The mean ε₁ first rises through zero at 0.70 eV, but with an ε₂ of 15 that is too damped to count as a plasmon. The lowest zero that is sharp, or has little loss, is the plasmon at 13.54 eV.", "Up to 8 eV, the mean ε₂ of the transitions between bands has local peaks of 29 at 1.4 eV and 10 at 6.0 eV. It is already over 1 at 0.3 eV, the lowest energy that is looked at, so no onset is given. A clear window, in which it stays under 1 just above the plasmon, is looked for only where the plasmon lies under 5 eV.", "At 633 nm, by axis, ε is 1.8 + 21i across c and −0.87 + 22i along c. Depending on the polarisation, it reflects 53% across c and 56% along c, a contrast of 3 points.", "The absorption of a small sphere of it in water has no strong, clear peak between 0.5 and 5 eV, but rises to 59 μm² per μm³ by 5 eV. The sphere's plasmon needs ε₁ near −3.5 and a small ε₂.", "From 3.78 eV to 4.21 eV, ε₁ is negative for one polarisation and positive for another, and that is the widest of several such stretches. But to count as hyperbolic it has to be larger in size than ε₂ in both, and no such range is 0.05 eV wide. Within that stretch it comes nearest at 3.86 eV, where ε is −0.79 + 8.0i across c and 0.77 + 8.1i along c."]}, "run_times": {"this_property": ["r²SCAN single point with independent-particle optics (8 atoms, 500 k-points, 108 bands, k·p interpolation between the k-points): 74 s on 4 vCPUs (AMD EPYC)."]}}